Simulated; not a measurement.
{"formula": "LaAuSnS", "space_group": "R-3m", "property": "Bader charges", "method": {"name": "r²SCAN+rVV10, with Bader's analysis of the density", "program": "our DFT code", "known_error": "In our tests on over 100 crystals, our DFT code's and VASP's mean charges of an element differed by 0.01 e in the median, and by about 0.3 e at most, in perchlorates, where our DFT code's match a calculation with all the electrons."}, "notes": ["A Bader charge is not an oxidation state: in a salt it's usually smaller, and in an alloy it also counts how the atoms share the space.", "Our own script averages the atoms' charges, and gives any maximum of the density on a bond between two like atoms of a non-metal or metalloid to those atoms.", "Electrons between the atoms, as in an electride, count as an atom's unless the density has a maximum there.", "The values leave out spin–orbit coupling."], "values": {"mean_charges_e": {"La": 1.84, "Au": -1.14, "Sn": 0.54, "S": -1.25}, "mean_basin_volumes_Å3": {"La": 22.1, "Au": 30.8, "Sn": 24.5, "S": 29.4}}, "structure": {"cell": {"a": 4.611, "c": 34.774}, "sites": [["La", "6c", 0, 0, 0.1118], ["Au", "6c", 0, 0, 0.3814], ["Sn", "6c", 0, 0, 0.2995], ["S", "6c", 0, 0, 0.1966]], "relaxed_in": "r²SCAN+rVV10", "starting_structure": "a calculated one from the Alexandria database"}, "ground_state": {"method": "r²SCAN+rVV10", "program": "our DFT code", "energy_above_hull_meV_per_atom": 124, "magnetic_order": "none"}, "notes_on_the_results": {"notes": ["The remaining notes are on the crystal's structure and ground state.", "Spin–orbit coupling takes the ground state's density of states at the Fermi level from 0.25 to 0.30 per eV per atom."]}, "run_times": {"this_property": ["Our DFT code, r²SCAN+rVV10 single point with Bader charges (8 atoms, 512 k-points): 46 s on 4 vCPUs (Intel Xeon)."]}}